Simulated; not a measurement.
{"formula": "Hf4ZnC2Bi", "space_group": "P-6m2", "property": "orbital make-up of the electronic states", "method": {"name": "r²SCAN, with Löwdin's projections of the states", "program": "our DFT code", "known_error": "In our tests on 61 crystals, our DFT code and VASP agreed within 0.05 eV on a centre and 1 point on a share nine times in ten, but another choice of orbitals often changes a share by 10 to 60% of itself, and typically moves a centre by 0.1 eV, or by 0.3 for an early metal's d and 0.7 for a metal's p."}, "notes": ["Our DFT code projects the states on free atoms' orbitals, made orthogonal by Löwdin's method, and our own script averages over energy, so counts and shares are approximate.", "A shell's centre is the mean energy of the middle 80% of its filled states, over all its element's atoms, and its marks are the means around their 10% and 90% points. Its count includes its share of the bonds, so a formally empty shell has one too.", "In our tests against measurement (in arXiv:1505.05245 and arXiv:2007.11150), r²SCAN put the d states of Zn and Cd 1.6 to 3.2 eV too high.", "Energies are from the Fermi level, and states are counted down to −17 eV. A shell may have gaps between its marks, so its centre is a mean and needn't be a level. Weight in a distant band can pull a mark far out, and the centre too.", "Densities of states are of both spins, and are converged to about 5%, except beside narrow peaks and in dips. Those at the Fermi level are averaged over about 0.1 eV, so beside a steep edge they take in its tail.", "The rest of the states lies in shells that aren't named, such as most elements' outer s, or in no orbital, as between the atoms. Most metals' empty p shells aren't projected on, so their neighbours' counts and shares take in part of that weight.", "These states are calculated without spin–orbit coupling, which would split Bi 6p and Hf 5d."], "structure": {"cell": {"a": 3.342, "c": 14.214}, "sites": [["Hf", "2g", 0, 0, 0.3283], ["Hf", "2h", "1/3", "2/3", 0.1571], ["Zn", "1a", 0, 0, 0], ["C", "2i", "2/3", "1/3", 0.2442], ["Bi", "1d", "1/3", "2/3", 0.5]], "relaxed_in": "r²SCAN", "starting_structure": "a calculated one from the Open Quantum Materials Database"}, "values": {"filled_shells": {"Hf 5d": {"electrons_per_atom": 3.0, "centre_eV": -2.91, "lower_mark_eV": null, "upper_mark_eV": -0.5}, "Zn 3d": {"electrons_per_atom": 9.9, "centre_eV": -6.83, "lower_mark_eV": -7.0, "upper_mark_eV": -6.7}, "C 2p": {"electrons_per_atom": 3.3, "centre_eV": -3.76, "lower_mark_eV": -5.5, "upper_mark_eV": -2.7}, "Bi 6s": {"electrons_per_atom": 1.7, "centre_eV": -12.0, "lower_mark_eV": -14.0, "upper_mark_eV": -7.1}, "Bi 6p": {"electrons_per_atom": 3.4, "centre_eV": -4.06, "lower_mark_eV": null, "upper_mark_eV": -1.4}}, "states_at_the_fermi_level_per_eV_per_atom": 0.44, "mean_states_per_eV_per_atom_in_ranges_from_the_fermi_level": {"−1.5 to 0 eV": 0.48, "−0.3 to 0 eV": 0.44, "0 to 0.3 eV": 0.42, "0 to 1.5 eV": 0.49}, "shares_at_the_fermi_level_percent": {"Hf 5d": 66, "Bi 6p": 13, "C 2p": 6, "Bi 6s": 1, "the rest": 13}, "states_at_the_fermi_level_per_eV_per_atom_of_its_element": {"Hf 5d": 0.59, "Zn 3d": 0.018, "C 2p": 0.1, "Bi 6s": 0.048, "Bi 6p": 0.46}}, "ground_state": {"method": "r²SCAN", "program": "our DFT code", "energy_above_hull_meV_per_atom": 74, "magnetic_order": "none"}, "notes_on_the_results": {"notes": ["Part of Hf 5d lies far down, among the s bands, which pull its lower mark down to −8.4 eV, so that isn't given as a value.", "Part of Bi 6p lies far down, among the s bands, which pull its lower mark down to −7.5 eV, so that isn't given as a value.", "Within 1.5 eV of the Fermi level the density of states, per eV and atom and averaged over about 0.1 eV, is highest (0.79) at +1.25 eV. Within 1.5 eV of the Fermi level it is lowest (0.29) at the lower end of that range."]}, "run_times": {"this_property": ["Our DFT code, r²SCAN single point with density of states (8 atoms, 432 k-points, 2,645-point k-mesh for the density of states): 84 s on 4 vCPUs (AMD EPYC)."]}}